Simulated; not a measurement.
{"formula": "CdS", "space_group": "F-43m", "property": "point defect", "of": {"defect": "interstitial Fe"}, "method": {"name": "DD-RSH-CAM supercell at one k-point, with the atoms relaxed from where r²SCAN left them after a search in PBEsol, and corrected for its size, with r²SCAN's changes of energy in a larger supercell of 128 atoms", "program": "VASP 6.6.1, with our DFT code for the band gap and the permittivities, and pydefect 0.10.1 for the correction", "known_error": "Only four levels of V to Ni in semiconductors were checked, which were 0.5 eV from measured ones on average and up to 1.2; those tests had no larger supercell and no relaxation in the hybrid. This method failed a later check on impurities of many sorts, though it would have passed without the cases in Ge. It missed 6 of 24 measured levels, and we allowed at most a fifth. With each missed one put at a band edge, it was off by 19% of the gap on average, and a guess of mid-gap by 28%. That leaves out 82 more, which it hadn't settled or hadn't been run for. Of the 17 in hosts other than Ge it missed 3, and was off by 14%, against that guess's 25%."}, "notes": ["Only its likeliest places were calculated, so a lower one may have been missed.", "The remaining notes are on the crystal's structure and ground state.", "The gap in r²SCAN is typically 20 to 30% too narrow, by our tests."], "caution": "Some of these results are doubtful; see the notes after them.", "values": {"stable_charges": null, "transition_levels": null}, "structure": {"cell": {"a": 5.878}, "sites": [["Cd", "4a", 0, 0, 0], ["S", "4c", 0.25, 0.25, 0.25]], "relaxed_in": "r²SCAN", "starting_structure": "a measured one from the Crystallography Open Database"}, "ground_state": {"method": "r²SCAN", "program": "our DFT code", "energy_above_hull_meV_per_atom": 0, "magnetic_order": "none"}, "notes_on_the_results": {"notes": ["Charges from +4 to 0 were calculated, in a supercell of 54 atoms whose images lie 12.5 Å apart. There, at one mean-value k-point, away from Γ, VASP relaxed 33 defect structures with PBEsol, and then, with r²SCAN, the best at each charge that the defect held. A relaxation stops, often at its first step in the second functional, once it is predicted to gain under 4 meV more in the first or 8 meV in the second, and that gain is counted. One that runs out of steps may have up to 50 meV left. The size correction (after Kumagai and Oba) uses a static permittivity of 9.1.", "VASP then relaxed the perfect cell and four of the defect's structures in DD-RSH-CAM, on the same lattice. The perfect cell's atoms hardly moved. The valence-band top is the perfect cell's highest level, moved by r²SCAN's step from its k-point to the true top, and the gap of 2.7 eV is DD-RSH-CAM's by our DFT code. DD-RSH-CAM's share of exact exchange falls from 100% at short range to 18% at long range, which is the inverse of the crystal's electronic permittivity, and is half way between at 0.4 Å.", "With r²SCAN, VASP also relaxed the states that are stable or nearly so in a larger supercell, of 128 atoms whose images lie 16.6 Å apart, and corrected them likewise. That changed their energies by −0.14 eV at +3, −0.06 eV at +2 and −0.06 eV at +1. DD-RSH-CAM wasn't run in that cell, and its energies at those charges are given the same changes.", "Its levels in DD-RSH-CAM aren't settled, since not every run finished soundly.", "Counting from the valence-band top, the study from r²SCAN's energies, in HSE06's gap of 2.1 eV, has (+3/+2) at 0.35 eV; (+2/+1) at 1.49 eV; (+1/0) not settled. That puts (+3/+2) 1.76 eV and (+2/+1) 0.62 eV below HSE06's conduction-band bottom.", "These further numbers aren't settled. By DD-RSH-CAM's own states, at +3, +2 and +1, (+3/+2) lies 0.07 eV above the valence-band top.", "Another form of this crystal is 3 meV per atom lower, so this one may be unstable to a distortion that this supercell can't hold.", "The functionals r²SCAN and HSE06 agree that this defect can turn positive (a donor level), but not on its charges: in r²SCAN it is stable at a charge of +3, +2, +1 and 0; in HSE06 at +2, +1 and 0. A level counts here however deep it is, and needn't dope the crystal. Further charges may be stable in each. The defect has no settled list of charges in DD-RSH-CAM. The one level that can be compared is (+2/+1): r²SCAN and HSE06 put it 71% and 84% of the way up their gaps, and differ by 13% of the gap. Levels that aren't settled in r²SCAN, HSE06 or DD-RSH-CAM are left out of this comparison, and the functionals may differ more on those. These results aren't independent: each hybrid starts from r²SCAN's structures and spins and tries no other charge, and r²SCAN takes HSE06's band edges.", "Across a series of dopants between the atoms in this crystal, r²SCAN, HSE06 and DD-RSH-CAM mostly agree on the trend of the levels that all three give as values. Among 5 dopants, 17 pairs of those levels have the same charges and lie at least 5% of the gap apart in some functional, and all three put 16 of these pairs in the same order. That leaves out any level that one of them doesn't settle, on which they may agree less."]}, "run_times": {"this_property": ["Our DFT code, r²SCAN DFPT permittivity and Born charges with their ground state (2 atoms, 7×7×7 k-mesh, 9×9×9 k-mesh for the density and further k-points of its own for the field's response): 16 s on 4 vCPUs (AMD EPYC).", "Our DFT code, RPA@r²SCAN dielectric matrix at one q-point with its ground state (2 atoms, 2×2×2 k-mesh, 456 empty bands, 150 eV screening cutoff): 3 s on 4 vCPUs (AMD EPYC).", "Our DFT code, DD-RSH-CAM single point (2 atoms, 6×6×6 k-mesh): 5 s on 16 vCPUs (AMD EPYC).", "Our DFT code, r²SCAN single point (2 atoms, 6×6×6 k-mesh): 3 s on 4 vCPUs (AMD EPYC).", "Our DFT code, HSE06 single point (2 atoms, 6×6×6 k-mesh): 4 s on 16 vCPUs (AMD EPYC).", "Our DFT code, r²SCAN single point with band energies (2 atoms, 7×7×7 k-mesh, bands at 4 k-points): 4 s on 4 vCPUs (AMD EPYC).", "Our DFT code, r²SCAN DFPT Γ-point phonons, permittivity and Born charges with their ground state (2 atoms, 7×7×7 k-mesh, 9×9×9 k-mesh for the density and further k-points of its own for the field's response): 11 s on 4 vCPUs (AMD EPYC).", "pydefect, finite-size charge corrections, 38 runs: 1 to 4 s each on 4 vCPUs, summing to 95 s.", "Its runs, timed or not, include those on the perfect crystal, and the semilocal search for the defect's structures."]}}